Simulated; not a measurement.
{"fragment": "Ta(CH3C(CH2)(CH3)N)", "formula": "TaC4H8N", "face": "TaSi₂(10-12)", "about": "Part of a network of reactions for the thermal atomic layer deposition of TaSi2 on itself. The slab was cut from the crystal at rev-vdW-DF2's lattice (a = 4.800, c = 6.586 Å), and is 7.6 Å thick, with its lowest 52% of atoms held and Si outermost. In rev-vdW-DF2 it had the lowest surface energy of 24 endings of 6 low-index faces that aren't polar, each in its smallest cell, at chemical potentials midway between those of the film's equilibria with its two neighbouring solids. In rev-vdW-DF2's tests of this slab with Cl, CO and an adatom, a finer k-mesh than the energies' moved an energy of adsorption by up to 0.009 eV (0.6%), a wider cell (where the site was the same) by 0.01 eV (0.7%), and more held layers by 0.06 eV (3.8%), where the percentages are of those energies' mean size.", "method": "Plane-wave PAW DFT. rev-vdW-DF2 made the structures and vibrations, from starts that learned potentials proposed, and r²SCAN+rVV10, optB88-vdW and RPBE are single points on those structures. optB88-vdW is close kin to rev-vdW-DF2, so their agreement shows little, and RPBE has no dispersion, so it binds large fragments too weakly. A star marks what is adsorbed. Each fragment is alone in its cell on a clean face, where a film that grows is crowded and rough. Energies are electronic, with no zero-point energy unless they say so. The slab is Ta27Si60, with its lowest 45 atoms held, in a cell of 1.53 nm² by 25 Å, with a dipole correction. Its k-mesh is 2×2 shifted for structures and 3×3 shifted for energies, which are extrapolated from a Gaussian smearing of 0.2 eV. Each energy had a search for lower electronic states. rev-vdW-DF2's also tested for a magnet, and the other methods have spin only where it found one. Free molecules and solids were relaxed in rev-vdW-DF2 too, in cells and meshes of their own, and each method has one cutoff for them and the slab. Atoms count as bonded within 1.22 times the sum of their covalent radii plus 0.1 Å, and hollows of different stacking aren't told apart. Wavenumbers are with the slab held still, so by the reduced mass the stretch of a bond to one of its atoms is too low, by up to about half where that atom is much the lighter.", "search": "The learned potential PET-MAD relaxed 112 starts, which were made by docking it at random sites. It then tried 96 changes to the lowest. Another learned potential relaxed 144 more starts. DFT relaxed 5 of the proposed structures.", "known_errors": ["Against 9 binding energies of H, O and small molecules on Ru, Rh and Ir, derived from measurements, the mean absolute error was 0.33 eV (29% of the mean size) in rev-vdW-DF2, 0.49 (43%) in r²SCAN+rVV10, 0.33 (29%) in optB88-vdW and 0.29 (25%) in RPBE. In rev-vdW-DF2, all of them were too strong. RPBE's error is mostly that of NH₃ and two alkanes, which it binds too weakly or not at all. In rev-vdW-DF2, 7 differences between them of over 0.2 eV (0.61 on average) were 25% off, and 100% had the right sign. So rev-vdW-DF2 missed our pass mark (0.2 eV and 25%, with differences under 50% off and 85% right in sign). Trends between faces are barely tested. No measured case had a halogen, a precursor or a large ligand, or was on Mo or a compound.", "In all 26 whole reactions that were checked against tabulated enthalpies (of metal halides, carbonyls and RuO₄), all four methods put the way from the gaseous precursor to the film too far uphill, by a mean 1.6 to 1.9 eV a molecule (47% to 57% of the mean size). Their spread doesn't show this error, and how it's shared among the steps is unknown.", "A random 75 early fragments were searched again, about three times as hard and from another seed. In rev-vdW-DF2 that found a state over 0.1 eV lower (3% of a mean formation energy) in 6 of them, by at most 0.8 eV. The larger ones among them had had about 50 to 65 starts on PET-MAD, where later ones have 112."], "first_starts_that_became_something_else_on_PET-MAD": {"Ta(cyclo[C(CH3)2CH2N])*": 9}, "formation_energy_eV": {"reaction": "Ta(solid) + 4 CH4(g) + NH3(g) → Ta(CH3C(CH2)(CH3)N)* + 5.5 H2(g)", "rev-vdW-DF2": 2.1, "r²SCAN+rVV10": 2.27, "optB88-vdW": 2.04, "RPBE": 3.61, "range": "1.57 eV, 63% of their mean size (0.23 eV without RPBE)", "signs": "agree"}, "in_rev-vdW-DF2": {"bonded": "Ta to 4 Si and 2 Ta; N to 1 Si and 1 Ta", "bonds_to_the_slab_Å": {"Ta1–Si(s)": [2.52, 2.55, 2.69, 2.74], "Ta1–Ta(s)": [3.06, 3.2], "N14–Si(s)": [1.75], "N14–Ta(s)": [2.31]}, "own_bonds_Å": {"Ta1–C2": 2.19, "Ta1–C5": 2.76, "C2–C5": 1.55, "C5–C6": 1.52, "C5–C10": 1.53, "Ta1–N14": 2.11, "C5–N14": 1.53}, "bader_charge_e": -0.37, "bader_charges_e": {"Ta1": 1.33, "C2": -0.44, "C5": 0.3, "C6": 0.02, "C10": 0.02, "N14": -1.61}, "work_function_eV": {"clean": 4.94, "with_it": 4.44}, "d_band_centre_of_the_bonded_atoms_when_clean_eV": 0.62, "largest_move_of_a_slab_atom_Å": 0.32, "wavenumbers_cm-1": "53 74 95 123 140 149 220 236 283 304 331 375 394 444 502 547 653 767 833 909 935 950 963 1004 1105 1178 1221 1345 1356 1367 1421 1427 1441 1444 2922 2926 2929 2986 2999 3004 3007 3013", "poses_and_their_eV_above_it_on_the_structures_mesh": [["Ta to 4 Si and 2 Ta; N to 1 Si and 1 Ta", 0.0], ["Ta to 5 Si and 2 Ta; N to 1 Si and 1 Ta", 0.13], ["Ta to 3 Si and 3 Ta; C to 1 Si; N to 1 Ta", 0.18], ["Ta to 4 Si and 2 Ta; C to 1 Si; N to 1 Si and 1 Ta", 0.33]], "structure_Å": "Ta1 0.00 0.00 0.90; C2 -0.38 -0.58 2.98; H3 0.55 -0.95 3.45; H4 -0.85 0.14 3.66; C5 -1.32 -1.75 2.58; C6 -2.76 -1.53 3.03; H7 -2.79 -1.51 4.13; H8 -3.42 -2.33 2.67; H9 -3.15 -0.57 2.65; C10 -0.80 -3.10 3.06; H11 0.23 -3.28 2.71; H12 -1.44 -3.93 2.70; H13 -0.80 -3.13 4.16; N14 -1.22 -1.72 1.05; Si(s) -0.09 0.10 -1.64; Ta(s) -2.48 -0.85 -0.68; Ta(s) 0.67 2.64 -0.78; Si(s) 1.71 -1.50 -0.63; Si(s) 2.40 0.85 0.02; Si(s) -1.72 1.64 0.08; Si(s) -1.02 -3.00 -0.12"}, "run_times": ["a search for a fragment's poses with the learned potential PET-MAD (101 atoms): 1,327 s on 16 vCPUs (Intel Xeon).", "relaxations with a learned potential, and not DFT (101 atoms): 16 s on one shared H100.", "rev-vdW-DF2 relaxation of a slab, 6 runs (87 to 101 atoms): 36 to 614 s each on 16 vCPUs (AMD EPYC, Intel Xeon).", "rev-vdW-DF2 single point on a slab, with a search for lower electronic states, 3 runs (87 to 101 atoms): 24 to 1,129 s each on 16 vCPUs (AMD EPYC, Intel Xeon).", "r²SCAN+rVV10 single point on a slab, with a search for lower electronic states, 2 runs (87 to 101 atoms): 135 to 328 s each on 16 vCPUs (AMD EPYC, Intel Xeon).", "optB88-vdW single point on a slab, with a search for lower electronic states, 2 runs (87 to 101 atoms): 43 to 74 s each on 16 vCPUs (AMD EPYC).", "RPBE single point on a slab, with a search for lower electronic states, 2 runs (87 to 101 atoms): 48 to 87 s each on 16 vCPUs (AMD EPYC, Intel Xeon).", "rev-vdW-DF2 force constants of an adsorbate by finite differences in the DFT code, 3 runs (101 atoms): 975 to 1,359 s each on 16 vCPUs (Intel Xeon)."]}